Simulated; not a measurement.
{"step": "Ni(CO)4* → Ni(CO)3* + CO*", "covered_by": "Al*, 12 in the cell, or 12.8 a nm²", "face": "NiAl(110)", "about": "Part of a network of reactions for the thermal atomic layer deposition of NiAl on itself. The slab was cut from the crystal at rev-vdW-DF2's lattice (a = 2.881 Å), and is 6.2 Å thick, with its lowest 50% of atoms held and Al and Ni outermost. In rev-vdW-DF2 it had the lowest surface energy of 8 endings of 5 low-index faces that aren't polar, each in its smallest cell, at chemical potentials midway between those of the film's equilibria with its two neighbouring solids. In rev-vdW-DF2's tests of this slab with Cl, CO and an adatom, a finer k-mesh than the energies' moved an energy of adsorption by up to 0.02 eV (1.2%), a wider cell (where the site was the same) by 0.01 eV (1.1%), and more held layers by 0.04 eV (2.9%), where the percentages are of those energies' mean size.", "method": "Plane-wave PAW DFT in our DFT code. rev-vdW-DF2 made the structures and vibrations, from starts that learned potentials proposed, and r²SCAN+rVV10, optB88-vdW and RPBE are single points on those structures. optB88-vdW is close kin to rev-vdW-DF2, so their agreement shows little. RPBE has no dispersion, so it binds large fragments too weakly, to the slab and to each other. A star marks what is adsorbed. Energies are electronic, with no zero-point energy unless they say so. PET-MAD ran with D3 dispersion. The slab is Al32Ni32, with its lowest 32 atoms held, in a cell of 0.94 nm² by 27.5 Å, with a dipole correction. Its k-mesh is 2×2 shifted for structures and 3×3 for energies, which are extrapolated from a Gaussian smearing of 0.2 eV. Each energy had a search for lower electronic states. rev-vdW-DF2's also tested for a magnet, and the other methods have spin only where it found one. In a bond or a structure the slab's atoms are marked (s) and the layer's (l), and z is from the slab's highest atom under the layer alone. Atoms count as bonded within 1.22 times the sum of their covalent radii plus 0.1 Å, and hollows of different stacking aren't told apart. Wavenumbers are with the slab held still, so by the reduced mass the stretch of a bond to one of its atoms is too low, by up to about half where that atom is much the lighter. The layer is held still too, so the stretch of a heavy atom's bond to one of its light atoms can be several times too low. The layer serves as the surface. Its atoms stay near their places in the lowest arrangement found in which all touch the slab, and none of the slab's moves by over about 1.8 Å. Each energy is taken against that layer alone. Whatever the equation names is added to the whole layer. Whether such a layer would form, or last at a process's temperature, isn't tested here. Each reactant and product is at its lowest found, in a cell of its own with the whole layer.", "the_layer_alone_in_rev-vdW-DF2": {"copies_by_their_bonds": {"Al to 2 Al and 2 Ni": 8, "Al to 2 Al": 4}, "contacts_of_bonding_length_between_copies": {"Al–Al": 24}}, "search": "The learned potential PET-MAD began 18 scans and 40 guesses with the bonds half made, and refined the lowest. DFT tried 2 of its lowest paths, and a lower one may exist. Moves between sites are taken to be faster than the step.", "known_errors": ["Against 15 barriers of small molecules on Ru, Rh, Ir and NiAl, derived from measurements (three are those of functionals that match molecular beams, one of them RPBE), the mean absolute error was 0.41 eV (46% of the mean size) in rev-vdW-DF2, 0.50 (55%) in r²SCAN+rVV10, 0.35 (39%) in optB88-vdW and 0.16 (18%) in RPBE. On average rev-vdW-DF2 put the 7 from the gas 0.56 eV (77%) too low, the 5 splittings on the surface 0.29 eV (31%) too low and the 3 recombinations 0.28 eV (22%) too high. In rev-vdW-DF2, 29 differences between them of over 0.2 eV (0.87 on average) were 58% off, and 86% had the right sign. So rev-vdW-DF2 missed our pass mark (0.2 eV and 25%, with differences under 50% off and 85% right in sign). RPBE met it. Trends between faces are barely tested. No measured case had a halogen, a precursor or a large ligand, or was on Mo or a silicide.", "In all 26 whole reactions that were checked against tabulated enthalpies (of metal halides, carbonyls and RuO₄), all four methods put the way from the gaseous precursor to the film too far uphill, by a mean 1.6 to 1.9 eV a molecule (47% to 57% of the mean size). Their spread doesn't show this error, and how it's shared among the steps is unknown.", "That check is of clean faces. Among spectators only two values were checked, water's binding among O on Ru and CO's barrier to burning among O on Rh (with 0.44 of a layer, against the measured 0.5), and the mean absolute error was 0.18 eV (20% of the mean size) in rev-vdW-DF2, 0.33 (37%) in r²SCAN+rVV10, 0.18 (21%) in optB88-vdW and 0.27 (30%) in RPBE. These are too few for a pass.", "A lower arrangement may exist. A fragment that is no step's reactant has seldom had such a start.", "Of 161 random states and tops on covered faces, a search twice as long from another seed found one lower by over 0.1 eV for 29 (18%), by 1.12 eV at most, and only a higher one for 25. It found one for 1 of the 2 that had none.", "In 14 random cases with no spin in the narrower cells, VASP's r²SCAN+rVV10 gave the saddles' heights over their two ends within 0.008 eV of this program's on average (1.0% of their mean size), and 0.04 eV at worst."], "outcome": "The top is a saddle that was converged on DFT's forces, with a negative curvature along its mode. DFT relaxations from its two sides gave the structures before and after it. Those could stop at 0.05 eV/Å, so either may be a shelf and no true minimum.", "top_above_the_reactants_eV": {"covered": {"rev-vdW-DF2": 0.56, "r²SCAN+rVV10": 0.61, "optB88-vdW": 0.5, "RPBE": 1.06, "range": "0.56 eV, 82% of their mean size (0.11 eV without RPBE)"}, "clean": {"rev-vdW-DF2": 0.0, "r²SCAN+rVV10": 0.0, "optB88-vdW": 0.0, "RPBE": 0.0}}, "top_above_the_free_molecule_eV": {"covered": {"rev-vdW-DF2": -0.25, "r²SCAN+rVV10": -0.16, "optB88-vdW": -0.44, "RPBE": 1.67, "range": "2.11 eV, 335% of their mean size (0.28 eV without RPBE)", "signs": "differ, but only by RPBE's"}, "clean": {"rev-vdW-DF2": -1.73, "r²SCAN+rVV10": -2.12, "optB88-vdW": -1.66, "RPBE": -0.39}}, "top_above_the_products_eV": {"covered": {"rev-vdW-DF2": 0.9, "r²SCAN+rVV10": 0.94, "optB88-vdW": 0.85, "RPBE": 1.24, "range": "0.39 eV, 40% of their mean size (0.09 eV without RPBE)"}, "clean": {"rev-vdW-DF2": 0.43, "r²SCAN+rVV10": 0.44, "optB88-vdW": 0.4, "RPBE": 0.5}}, "reaction_energy_eV": {"covered": {"rev-vdW-DF2": -0.34, "r²SCAN+rVV10": -0.34, "optB88-vdW": -0.35, "RPBE": -0.19, "range": "0.16 eV, 52% of their mean size (0.01 eV without RPBE)", "signs": "agree"}, "clean": {"rev-vdW-DF2": -0.43, "r²SCAN+rVV10": -0.44, "optB88-vdW": -0.4, "RPBE": -0.5}}, "rise_of_the_top_from_the_clean_face_eV": {"rev-vdW-DF2": 1.48, "r²SCAN+rVV10": 1.96, "optB88-vdW": 1.22, "RPBE": 2.07, "range": "0.85 eV, 51% of their mean size (0.74 eV without RPBE)", "signs": "agree"}, "rates": {"about": "By transition-state theory, at kT/h over the highest in free energy of the top and the two sides, with no tunnelling, diffusion or count of equivalent paths. Where two fragments meet, a constant is per site, and is to be multiplied by both coverages. The adsorbate's atoms vibrate harmonically on a rigid slab, with imaginary modes and those under 50 cm⁻¹ raised to that, which understates the entropy of what is loosely bound. They leave out the layer's own vibrations and the entropy of its arrangements.", "°C": [200, 300, 400], "forward": {"rev-vdW-DF2_zero_point_change_to_the_top_eV": -0.01, "rev-vdW-DF2_prefactor_over_the_top_at_300_°C_per_s": "1.2e+11", "log10_rate_constant_per_s": {"rev-vdW-DF2": [5.3, 6.3, 6.9], "r²SCAN+rVV10": [4.8, 5.8, 6.6], "optB88-vdW": [5.9, 6.8, 7.4], "RPBE": [0.0, 1.9, 3.2], "range": [5.9, 4.9, 4.2], "range_without_RPBE": [1.1, 1.0, 0.8]}}, "backward": {"rev-vdW-DF2_zero_point_change_to_the_top_eV": -0.02, "rev-vdW-DF2_prefactor_over_the_top_at_300_°C_per_s": "3.1e+12", "log10_rate_constant_per_s": {"rev-vdW-DF2": [3.1, 4.7, 5.9], "r²SCAN+rVV10": [2.6, 4.3, 5.6], "optB88-vdW": [3.6, 5.2, 6.3], "RPBE": [-0.6, 1.7, 3.3], "range": [4.2, 3.5, 3.0], "range_without_RPBE": [1.0, 0.9, 0.7]}}, "from_the_gas": {"about": "Of an ideal gas that is trapped at every collision, and then either leaves or takes this step, on 15 sites a nm².", "collisions_per_site_and_s_at_10_Pa": [6200.0, 5600.0, 5200.0], "log10_chance_per_collision": {"rev-vdW-DF2": [-4.1, -4.6, -4.9], "r²SCAN+rVV10": [-5.1, -5.4, -5.5], "optB88-vdW": [-2.0, -2.9, -3.4], "RPBE": [-24.6, -21.5, -19.2], "range": [22.6, 18.6, 15.8], "range_without_RPBE": [3.1, 2.5, 2.1]}}}, "in_rev-vdW-DF2": {"apart": {"Ni(CO)4*": "Ni to 3 Al; C to 1 Al; C to 3 Al; O to 2 Al", "Ni(CO)3*": "Ni to 3 Al; C to 3 Al; O to 2 Al", "CO*": "C to 4 Al; O to 1 Al"}, "along_the_path": {"before": {"eV_against_the_top_on_the_structures_mesh": -0.45, "parting_Ni1–C8_Å": 1.99, "bonded": "Ni to 3 Al; C to 3 Al (×2); O to 2 Al; O to 1 Al"}, "top": {"eV_against_the_top_on_the_structures_mesh": 0.0, "parting_Ni1–C8_Å": 2.85, "bonded": "Ni to 3 Al; C to 4 Al; O to 2 Al (×2); C to 2 Al"}, "after": {"eV_against_the_top_on_the_structures_mesh": -0.23, "parting_Ni1–C8_Å": 3.53, "bonded": "Ni to 3 Al; C to 3 Al; O to 2 Al; C to 4 Al and 1 Ni; O to 3 Al"}}, "at_the_top": {"bonds_to_the_slab_Å": {"Ni1–Al(l)": [2.52, 2.58, 2.65], "C6–Al(l)": [2.05, 2.07, 2.5], "C6–Al(s)": [2.21], "O7–Al(l)": [1.82, 1.86], "C8–Al(l)": [1.94, 1.95], "O9–Al(l)": [1.84, 2.14]}, "own_bonds_Å": {"Ni1–C2": 1.77, "C2–O3": 1.16, "Ni1–C4": 1.81, "C4–O5": 1.15, "Ni1–C6": 1.98, "C6–O7": 1.55, "C8–O9": 1.39}, "bader_charge_e": "not given, as its basins were doubtful", "work_function_eV": {"the_layer_alone": 4.4, "with_it": 4.62}, "wavenumbers_cm-1": "31 43 59 82 111 114 118 141 266 307 319 340 357 412 433 449 467 473 486 514 547 566 599 625 961 1966 2031", "structure_Å": "Ni1 0.00 0.00 4.12; C2 -0.49 1.41 5.06; O3 -0.75 2.29 5.77; C4 0.21 -1.35 5.31; O5 0.35 -2.19 6.08; C6 0.87 -0.80 2.53; O7 1.71 -2.03 2.97; C8 -2.37 -0.18 2.55; O9 -3.71 -0.31 2.89; Al(l) -1.04 -1.56 2.25; Al(l) 1.92 0.94 2.79; Al(l) -1.17 1.33 2.25; Al(s) 0.96 -0.50 0.34; Al(l) 3.17 -1.59 1.97; Al(l) 1.10 -3.46 1.94; Al(l) -4.23 -1.97 2.30; Al(l) -5.43 0.70 2.11"}}, "notes": ["The clean face's top is no saddle.", "In RPBE the reactant lies above the free molecule at this structure, so barriers and rates from that state mean little there."], "doubts": ["Some of these results are doubtful; see the notes after them."], "notes_on_the_results": {"doubts": ["Ni(CO)4* moves an atom of the slab or the layer by 1.47 Å, so it doesn't simply lie on the face as that was cut.", "In rev-vdW-DF2 1 of 5 starts of Ni(CO)4* didn't stay as they were. The lowest of those moved an atom of the surface by 1.6 Å, 0.19 eV above the given state.", "Ni(CO)3* moves an atom of the slab or the layer by 1.53 Å, so it doesn't simply lie on the face as that was cut.", "CO* moves an atom of the slab or the layer by 0.88 Å, so it doesn't simply lie on the face as that was cut.", "On a rigid slab the saddle has no imaginary mode, so its lowest one is left out of the rates.", "The top moves an atom of the slab or the layer by 1.25 Å, so it doesn't simply lie on the face as that was cut."]}, "run_times": ["a search for a fragment's layers with the learned potential PET-MAD (84 atoms): 852 s on 16 vCPUs (AMD EPYC).", "anneals by molecular dynamics, and relaxations with a learned potential, and not DFT (76 atoms): 113 s on one shared H100.", "relaxations with a learned potential, and not DFT (76 atoms): 1 s on one shared H100.", "rev-vdW-DF2 relaxation of a slab in our DFT code, 5 runs (76 atoms): 21 to 75 s each on 16 vCPUs (AMD EPYC, Intel Xeon).", "rev-vdW-DF2 single point on a slab in our DFT code, with a search for lower electronic states, 4 runs (76 to 85 atoms): 25 to 753 s each on 16 vCPUs (AMD EPYC, Intel Xeon).", "a search for a fragment's poses with the learned potential PET-MAD (85 atoms): 1,058 s on 16 vCPUs (AMD EPYC).", "a search for a step's saddles with the learned potential PET-MAD (85 atoms): 1,394 s on 16 vCPUs (AMD EPYC).", "rev-vdW-DF2 search for a saddle and its ends in our DFT code, with the learned potential PET-MAD choosing the steps (85 atoms): 971 s on 16 vCPUs (Intel Xeon).", "r²SCAN+rVV10 single point on a slab in our DFT code, with a search for lower electronic states, 2 runs (76 to 85 atoms): 111 to 127 s each on 16 vCPUs (AMD EPYC, Intel Xeon).", "optB88-vdW single point on a slab in our DFT code, with a search for lower electronic states, 2 runs (76 to 85 atoms): 31 to 47 s each on 16 vCPUs (AMD EPYC).", "RPBE single point on a slab in our DFT code, with a search for lower electronic states, 2 runs (76 to 85 atoms): 27 to 33 s each on 16 vCPUs (AMD EPYC).", "rev-vdW-DF2 force constants of an adsorbate by finite differences in our DFT code, 2 runs (85 atoms): 388 to 976 s each on 16 vCPUs (AMD EPYC, Intel Xeon)."]}